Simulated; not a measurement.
{"film": "CoAl", "face": "CoAl(110)", "precursor": "Co2(CO)8", "co_reactants": ["AlH3(N(CH3)3)"], "about": "A calculated cycle of thermal atomic layer deposition (ALD), in growth on one face of the film itself, so it says nothing of nucleation on another material. Its values are calculated, and use a measurement only where they say so. The precursor and the process may never have been tried, and volatility wasn't calculated. * marks an adsorbed species, (g) a gas and (s) a solid. Formulas show which atoms are joined, and no multiple bonds.", "caveat": "In rev-vdW-DF2's tests of this slab with Cl, CO and an adatom, a finer k-mesh than the energies' moved an energy of adsorption by up to 0.02 eV (0.8%), a wider cell (where the site was the same) by 0.006 eV (0.3%), and more held layers by 0.04 eV (1.9%), where the percentages are of those energies' mean size. The clean slab has no moment in rev-vdW-DF2, but r²SCAN+rVV10 has a magnetic state that is 41 meV an atom lower, which isn't used.", "series": ["Thermal ALD on CoAl(110) with AlH3(N(CH3)3), in which the metal's precursor changes", "Thermal ALD on CoAl(110) from Co2(CO)8, in which the co-reactant changes", "Thermal ALD from Co2(CO)8 and AlH3(N(CH3)3), in which the film or its face changes"], "conditions": "Co2(CO)8 at 10 Pa for 2 s, then AlH3(N(CH3)3) at 100 Pa for 10 s, each followed by 5 s in vacuum. Single Co(CO)4 units are in equilibrium with larger molecules, which are taken to land as such units with no barrier.", "method": {"slab": "The slab was cut from the crystal at rev-vdW-DF2's lattice (a = 2.839 Å), and is 6.2 Å thick, with its lowest 50% of atoms held and Al and Co outermost. It's the face that NiAl and RhAl have lowest in rev-vdW-DF2, and its surface energy is 5% above that of CoAl's own lowest, (210), at the middle of the film's range of chemical potentials.", "dft": "Plane-wave PAW DFT in our DFT code. Each adsorbed fragment and each step was calculated alone on a slab about 11 to 14 Å wide. Learned potentials proposed poses and paths, and rev-vdW-DF2 gave the structures and the adsorbates' harmonic vibrations. r²SCAN+rVV10, optB88-vdW and RPBE are single points on those. optB88-vdW is close kin to rev-vdW-DF2, so their agreement shows little. RPBE has no dispersion, and can leave a molecule unbound on those structures, which acts as a false barrier to its landing, so its kinetics means little for bulky precursors. r²SCAN+rVV10 would make this slab a magnet, so for states with a moment it ran without spin, and rev-vdW-DF2's change with spin was added. ", "network": "The steps were listed by rule: the loss of each ligand, the scissions of small fragments, chosen transfers of H and of ligands, and the ways to volatile products. A step outside that list may be faster. A metal complex or silane that any of our cycles doses is taken only in the pose in which it lands, even where a step makes it on the face. Some have a form that is lower by 0.2 to about 2 eV, so such a step can be far too slow. A larger ligand breaks down only by the one or two routes that a rough search with the learned potential PET-MAD found easiest, and takes H in one order. That choice matters: for one Ru precursor, adding other cycles' carbon fragments cut the growth 7 to 600 times, and the precursor's own deposition thousands of times. The co-reactant by itself runs on all this cycle's steps, which depend on the precursor's ligands, so its own deposit, and whether growth counts as self-limited, can differ greatly between cycles on one face.", "rates": "Harmonic transition-state theory, on the adsorbates' own modes less a saddle's lowest, with those under 50 cm⁻¹ raised to that, and ideal gases with their full entropy. There's no tunnelling, and equivalent paths count once. Diffusion and a molecule's landing in its adsorbed state are assumed to have no barrier. An atom joins or leaves a solid, with no barrier, as a bare adatom. On a flat face a lone one usually lies well above the solid, so the last ligand may leave more easily at a real step or island. A metal atom can also do so with one of the face's O, as at a kink, and in a further run with one halogen. Either can give etching, which may or may not be real. Where DFT's layers of a compound film's own elements, or of Al or Zn, gather into islands, atoms also pass straight between those and the solids, which can speed etching as well as growth, though a step's values are a lone adatom's. Other atoms first have to leave theirs.", "simulation": "Our own mean-field rate equations, with 15 sites a nm² and nothing fitted to measurements, ran from the clean face for up to 100 cycles. Residues can go on building up for thousands, so even a growth that isn't marked as still changing may later fall, or stop. By-products never return, one with a metal, Si or B but no C or H leaves no faster than its vapour pressure in that functional allows (where it isn't also a reactant, and the calculated solids and 100 Pa of O2 can make it up; RPBE's is often many powers of ten above the others', and can give false etching), and the face keeps its structure. In a cycle, residues stay on top and block the face, and a solid that their chemical potentials favour is only noted. The precursor was also run by itself, on the steps that all its cycles on this face share, and once more with its metal's carbides, nitrides, oxides and phosphides free to grow and one atomic layer of the film within reach. Any carbon of its own can also become graphite, with no barrier, in a third such run, and in no other. In those three its own O, and its N except on a nitride, are crowded as its other fragments are. No other solid has a surface of its own, so the model can miss the growth of an oxide that ends a real window. The cycles ended sooner only where they repeated exactly, or were very slow to integrate. Any others are marked as still changing if their deposit varied by over 5% plus 0.005 atoms a nm² in the last 30, unless they swing. A swing's mean can depend on the time steps. The metal and each calculated compound of the film's two elements can grow, with no barrier to nucleation or to mixing, though a bare metal atom reaches a compound only through its pure solid, and one atomic layer of the earlier film can react in each cycle, or in the whole of a reactant's run by itself. Many windows rest on that depth. Bare foreign adatoms that are under 1e-20 a site name no solid, unless the face also holds islands of them, or bare carbon chains.", "crowding": "A fragment's binding weakens as in DFT's layers of it, or of one with the same two or more atoms other than H, and steeply beyond the densest, which a small cell can make too sharp for a large ligand. Any other, and NH3, is raised by the layer's spreading pressure times its van der Waals footprint, and if it's volatile by at most its binding. Any attraction in DFT's layers is left out, unless single atoms gather into islands. A gas with a calculated vapour pressure counts as volatile above 1e-4 Pa, a sharp switch that can itself start or stop the growth. Only this cycle's own layers lend their curves, so another cycle on this face may crowd the same fragment differently. A molecule that may lie on top of the layer takes almost no room, so one that evaporates slowly can pile up past a layer. A metal complex's saddle is raised as its reactants are, and any other by the mean of its two sides. There are no hydrogen bonds between unlike species, so NH3 and H2O are hindered too much. In 5678 of our rev-vdW-DF2 calculations of a fragment or a saddle in a layer of another, made after this rule was chosen, the mean rise was 0.52 eV, and 0.80 eV by this rule, whose mean error was 0.50 eV (77% of the rises' mean size). 40% of those layers were of O, CO, Cl or F, and 75% on pure metals. A full layer can jam, since a step's products need their whole size in it, which can give a false lack of growth. Growth can be very sensitive to those sizes: making one residue 7% smaller cut one cycle's a hundredfold, and giving fragments that differ only in H their own sizes, in place of one, moved some onsets by over 200 K, in several functionals alike. The model also assumes that H crowds only H, that bare metal atoms crowd only each other, that a co-reactant's own O, N, halogen, Si, B, Al or Zn species crowd only each other (but for O beside a halide or oxide precursor), and that all the rest crowd each other. In DFT's layers those groups do crowd each other. The assumption stands in for a real layer's defects and for reactions on top of it, so the groups' amounts can add up to more than a real face holds. One further run has a single group. Where a layer was calculated in two cells, and its lone fragment binds more strongly in the wider one than in the narrower, that gain is left out, as is any smaller repulsion. Once off its Al, the alane's amine is crowded with the precursor's residues, on its own layer's curve, but is raised by at most its binding."}, "checks_against_measurements": ["This model missed our pass mark against published processes (70% of each outcome right, and temperatures within 50 K, better than guessing their median and 75% in order). So did an earlier version, whose cases guided its changes. It ran at its own doses, on flat faces, and is fitted to no case, but wasn't built blind to any. Growth counted, self-limited or not, at any temperature that the paper tried, unless one foreign solid stayed favoured. The figures are rev-vdW-DF2's. Its new cases are too few for a pass. Of 6 processes that grew the metal, it grew it in 3, but all of those are just old cases with one more dose. In 6 that grew an oxide or a nitride, it grew no metal, but nothing else either. For 7 precursors, its temperatures of decomposition were a mean 219 K from the published ones (42% of the absolute temperature; +162 K with its sign), or 120 K (23%; +40 K) if their carbon can become graphite, against 85 K for guessing their median. Many of the published ones are only upper bounds, and one is disputed. On the old cases, which are no test of the changes, it grew the metal in 19 of the 24 that did (RPBE in 4, and rev-vdW-DF2 in 2 if every adsorbate crowds every other), and wrongly in 3 of the 11 that didn't. It was off by 78 K (16%; +58 K) in 18 lowest reported temperatures of growth, against 47 K for guessing, and by 267 K (50%; +255 K) in 8 of decomposition, or 126 K (24%; +37 K) with graphite, against 86 K. Temperatures outside 50 to 650 °C count as those ends, and without graphite 9 of the 15 precursors didn't decompose below 650 °C. Most of the processes that grew the metal burn the ligands of Ru, Rh or Ir, and none confirms the model's growth from a chloride, or of a silicide or an aluminide.", "Against the tabulated enthalpies of 26 whole reactions of 12 precursors (halides, carbonyls and RuO₄), for each molecule of precursor, the mean absolute error was 1.57 eV (47% of the mean size) in rev-vdW-DF2, 1.59 (47%) in r²SCAN+rVV10, 1.94 (57%) in optB88-vdW and 1.76 (52%) in RPBE. Every one was too far uphill in every method, so the methods' spread doesn't show this error. VASP repeated three of them in all but RPBE, and was a further 0.05 to 0.36 eV uphill (2% to 13% of the error). In rev-vdW-DF2, 93 differences between them of over 0.3 eV (5.1 on average) were 15% off, and 95% had the right sign. So rev-vdW-DF2 missed our pass mark (0.5 eV and 15%). For 3 that burn two precursors' ligands, the mean absolute error was 5.53 eV (8.9% of the mean size) in rev-vdW-DF2, 4.46 (7.1%) in r²SCAN+rVV10, 5.67 (9.1%) in optB88-vdW and 4.88 (7.8%) in RPBE. So rev-vdW-DF2 missed our pass mark (the same).", "Against 15 barriers of small molecules on Ru, Rh, Ir and NiAl, derived from measurements (three are those of functionals that match molecular beams, one of them RPBE), the mean absolute error was 0.41 eV (46% of the mean size) in rev-vdW-DF2, 0.50 (55%) in r²SCAN+rVV10, 0.35 (39%) in optB88-vdW and 0.16 (18%) in RPBE. On average rev-vdW-DF2 put the 7 from the gas 0.56 eV (77%) too low, the 5 splittings on the surface 0.29 eV (31%) too low and the 3 recombinations 0.28 eV (22%) too high. In rev-vdW-DF2, 29 differences between them of over 0.2 eV (0.87 on average) were 58% off, and 86% had the right sign. So rev-vdW-DF2 missed our pass mark (0.2 eV and 25%, with differences under 50% off and 85% right in sign). RPBE met it. Trends between faces are barely tested. No measured case had a halogen, a precursor or a large ligand, or was on Mo or a silicide.", "Against 9 binding energies of H, O and small molecules on Ru, Rh and Ir, derived from measurements, the mean absolute error was 0.33 eV (29% of the mean size) in rev-vdW-DF2, 0.49 (43%) in r²SCAN+rVV10, 0.33 (29%) in optB88-vdW and 0.29 (25%) in RPBE. In rev-vdW-DF2, all of them were too strong. RPBE's error is mostly that of NH₃ and two alkanes, which it binds too weakly or not at all. In rev-vdW-DF2, 7 differences between them of over 0.2 eV (0.61 on average) were 25% off, and 100% had the right sign. So rev-vdW-DF2 missed our pass mark (0.2 eV and 25%, with differences under 50% off and 85% right in sign). Trends between faces are barely tested. No measured case had a halogen, a precursor or a large ligand, or was on Mo or a compound."], "this_network": {"fragments": 73, "steps": {"with a saddle": 111, "with no saddle on their lowest proposed path": 2, "with an estimated top": 1}, "layers": 19}, "how_steps_are_given": "Each functional's list is the reaction energy and the barrier (electronic, in eV), and log10 of the rate constant per second at 200, 300 and 400 °C. All are for the bare face, and count from reactants that lie apart, so crowding changes them. A rate is the constant times each reactant's coverage, and a landing's is for one site at its dose's pressure. The bonds and the prefactor are rev-vdW-DF2's, and the prefactor goes with the electronic barrier at 300 °C. The lists of fastest steps rank only scissions, chosen transfers and desorption, and not additions or most other reverse steps, which may be faster.", "cycle": {"simulation": "rev-vdW-DF2's at 50 °C", "outcome": "unlimited growth, off the film's composition, with solid Al2O3 favoured; the co-reactant by itself, from the clean face, goes on depositing its own metal", "its last cycle's balance for each Co atom, to two figures, without traces but with side reactions, which an endless supply of gas can make huge": "220000 AlH3(N(CH3)3)(g) + 0.5 Co2(CO)8(g) → 0.49 Co2Al9(s) + 220000 Al(s) + 220000 N(CH3)3(g) + 4 CO(g) + 320000 H2(g)", "doubt": "For its gases to leave at 50 °C, the model's crowding has to weaken their binding: CO's by at least 1.1 eV. On a real face they may stay, or react in another way.", "route": "One closed route along that cycle's net flows, for one unit of Co2Al9. Others run beside it, so its net reaction needn't be the balance.", "net": {"reaction": "9 AlH3(N(CH3)3)(g) + Co2(CO)8(g) → Co2Al9(s) + 9 N(CH3)3(g) + 8 CO(g) + 27/2 H2(g)", "electronic energy, and free energy at 200, 300 and 400 °C with each gas at 1 bar, in eV": {"rev-vdW-DF2": [2.93, -10.37, -12.92, -15.48], "r²SCAN+rVV10": [3.56, -9.74, -12.29, -14.85], "optB88-vdW": [4.43, -8.87, -11.42, -13.98], "RPBE": [0.05, -13.25, -15.81, -18.37]}, "agreement": "The functionals agree on the sign at 300 °C, where they differ by up to 4.39 eV, or 33% of its mean size.", "by_other_methods": {"about": "Enthalpy at 298 K, partly from measurement. The gases and the solid's free atoms are in each method, in Gaussians, with rev-vdW-DF2's vibrations. The atoms condense by their elements' measured enthalpies of sublimation (CRC Handbook, 2000), and a compound forms from its elements in rev-vdW-DF2. It has no spin–orbit coupling, whose lowering of a heavy atom would put deposition further downhill. No rate or simulation uses it. Against the tabulated enthalpies of 12 reductions of gaseous halides and oxides by H₂, the mean absolute error was 0.46 eV (20% of the mean size) in ωB97M-V, 0.55 (23%) in ωB97M(2) and 0.35 (15%) in CCSD(T). So ωB97M-V missed our pass mark (0.5 eV and 15%). On the 26 reactions by which the slabs' methods were checked, the mean absolute error was 0.72 eV (21% of the mean size) in ωB97M-V, 0.85 (25%) in ωB97M(2) and 0.32 (9.4%) in CCSD(T). On the 3 that burn ligands, the mean absolute error was 1.68 eV (2.7% of the mean size) in ωB97M-V, 1.68 (2.7%) in ωB97M(2) and 0.32 (2.1%) in CCSD(T) (on the 1 that gave a value). No scored case had Rh or Ir. The double hybrid ωB97M(2) can break down on Ni and Co complexes: it gives 4.0 eV for Ni(CO)4 → Ni + 4 CO, over twice CCSD(T)'s 1.9. No scored case had Co.", "enthalpy_at_25_°C_eV": {"ωB97M-V": -1.4, "ωB97M(2)": 6.33}}}, "doses": [{"dose": "Co2(CO)8", "sum": "Co2(CO)8(g) + 6 CO* → 2 Co(CO)3* + 8 CO(g)", "steps": [{"step": "Co2(CO)8(g) → 2 Co(CO)4*", "rev-vdW-DF2": [-6.09, 0.0, 3.6, 2.5, 0.4], "r²SCAN+rVV10": [-6.67, 0.0, 2.9, 0.5, -1.3], "optB88-vdW": [-5.91, 0.0, 3.5, 2.0, -0.1], "RPBE": [-3.89, 0.0, -2.9, -4.4, -5.5]}, {"step": "Co(CO)4* → Co(CO)3* + CO*, with no saddle by assumption", "times": "2", "note": "Many starts of Co(CO)4* fell apart as they relaxed on the learned potential PET-MAD, so the simulation lets it split and rejoin with no saddle, beside any path that has one. DFT didn't test that.", "reaction_energy_eV": {"rev-vdW-DF2": -0.88, "r²SCAN+rVV10": -0.96, "optB88-vdW": -0.86, "RPBE": -0.92}}, {"step": "CO* → CO(g)", "times": "8", "rev-vdW-DF2": [2.3, 2.3, -7.9, -3.8, -0.9], "r²SCAN+rVV10": [2.53, 2.53, -10.3, -5.8, -2.6], "optB88-vdW": [2.23, 2.23, -7.1, -3.2, -0.4], "RPBE": [1.9, 1.9, -3.6, -0.3, 2.1], "log10_prefactor": 16.4}]}, {"dose": "AlH3(N(CH3)3)", "sum": "9 AlH3(N(CH3)3)(g) + 2 Co(CO)3* → Co2Al9(s) + 9 N(CH3)3(g) + 27/2 H2(g) + 6 CO*", "steps": [{"step": "AlH3(N(CH3)3)(g) → AlH3(N(CH3)3)*", "times": "9", "rev-vdW-DF2": [-3.44, 0.0, 4.9, 4.9, 4.9], "r²SCAN+rVV10": [-3.92, 0.0, 4.9, 4.9, 4.9], "optB88-vdW": [-3.29, 0.0, 4.9, 4.9, 4.9], "RPBE": [-2.48, 0.0, 4.9, 4.9, 4.9]}, {"step": "AlH3(N(CH3)3)* → AlH3* + N(CH3)3*", "times": "9", "rev-vdW-DF2": [0.28, 0.77, 6.4, 7.8, 8.7], "r²SCAN+rVV10": [0.88, 5.3, 6.9, 7.9], "optB88-vdW": [0.28, 0.76, 6.5, 7.9, 8.8], "RPBE": [0.38, 0.59, 8.3, 9.4, 10.1], "bonds_at_the_saddle": "Al–N 3.66 Å", "log10_prefactor": 14.6}, {"step": "Co(CO)3* → Co(CO)2* + CO*", "times": "2", "rev-vdW-DF2": [-0.7, 0.38, 9.4, 10.1, 10.5], "r²SCAN+rVV10": [9.5, 10.1, 10.6], "optB88-vdW": [-0.62, 9.5, 10.2, 10.6], "RPBE": [-0.7, 0.24, 10.9, 11.3, 11.6], "bonds_at_the_saddle": "Co–O 2.69 Å", "log10_prefactor": 13.4}, {"step": "N(CH3)3* → N(CH3)3(g)", "times": "9", "rev-vdW-DF2": [0.93, 0.93, 7.6, 9.1, 10.2], "r²SCAN+rVV10": [0.97, 0.97, 7.2, 8.8, 9.9], "optB88-vdW": [1.02, 1.02, 6.7, 8.4, 9.5], "RPBE": [0.07, 0.07, 13.0, 13.1, 13.1], "log10_prefactor": 17.3}, {"step": "Co(CO)2* → Co(CO)* + CO*", "times": "2", "rev-vdW-DF2": [0.15, 0.57, 7.1, 8.1, 8.9], "r²SCAN+rVV10": [0.49, 7.9, 8.8, 9.4], "optB88-vdW": [0.09, 0.56, 7.2, 8.2, 8.9], "RPBE": [-0.08, 0.57, 7.0, 8.1, 8.8], "bonds_at_the_saddle": "Co–C 2.86 Å", "log10_prefactor": 13.1}, {"step": "AlH3* → AlH2* + H*", "times": "9", "rev-vdW-DF2": [-0.16, 0.01, 13.0, 13.1, 13.1], "r²SCAN+rVV10": [-0.15, 0.02, 13.0, 13.1, 13.1], "optB88-vdW": [-0.16, 0.02, 13.0, 13.1, 13.1], "RPBE": [-0.16, 0.01, 13.0, 13.1, 13.1], "bonds_at_the_saddle": "Al–H 2.23 Å", "log10_prefactor": 13.2}, {"step": "AlH2* → AlH* + H*", "times": "9", "rev-vdW-DF2": [-0.11, 0.03, 13.0, 13.1, 13.1], "r²SCAN+rVV10": [-0.08, 0.04, 13.0, 13.1, 13.1], "optB88-vdW": [-0.09, 0.04, 13.0, 13.1, 13.1], "RPBE": [-0.09, 0.04, 13.0, 13.1, 13.1], "bonds_at_the_saddle": "Al–H 2.32 Å", "log10_prefactor": 13.3}, {"step": "Co(CO)* → Co* + CO*", "times": "2", "rev-vdW-DF2": [-0.53, 0.06, 11.8, 11.9, 12.0], "r²SCAN+rVV10": [-0.5, 0.07, 11.7, 11.8, 11.9], "optB88-vdW": [-0.53, 0.06, 11.8, 11.9, 12.0], "RPBE": [-0.6, 0.1, 11.4, 11.6, 11.7], "bonds_at_the_saddle": "Co–C 2.19 Å", "log10_prefactor": 12.5}, {"step": "AlH* → Al* + H*", "times": "9", "rev-vdW-DF2": [-0.25, 0.16, 11.8, 12.1, 12.3], "r²SCAN+rVV10": [-0.26, 0.16, 11.8, 12.0, 12.2], "optB88-vdW": [-0.16, 0.23, 11.1, 11.4, 11.7], "RPBE": [-0.08, 0.3, 10.3, 10.8, 11.2], "bonds_at_the_saddle": "Al–H 2.10 Å", "log10_prefactor": 13.5}, {"step": "2 H* → H2*, with no saddle by assumption", "times": "27/2", "note": "Many starts of H2* fell apart as they relaxed on the learned potential PET-MAD, so the simulation lets it split and rejoin with no saddle, beside any path that has one. DFT didn't test that.", "reaction_energy_eV": {"rev-vdW-DF2": 1.43, "r²SCAN+rVV10": 1.67, "optB88-vdW": 1.3, "RPBE": 1.2}}, {"step": "H2* → H2(g)", "times": "27/2", "rev-vdW-DF2": [0.04, 0.04, 11.6, 11.5, 11.4], "r²SCAN+rVV10": [0.04, 0.04, 11.7, 11.6, 11.5], "optB88-vdW": [0.05, 0.05, 11.5, 11.4, 11.3], "RPBE": [0.0, 0.0, 12.1, 11.9, 11.8], "log10_prefactor": 11.9}, {"step": "Co* → Co(s)", "times": "2", "note": "r²SCAN+rVV10's energy is left out, since the adatom's borrowed change with spin wouldn't cancel against the solid's own. That functional's simulation still uses it.", "reaction_energy_eV": {"rev-vdW-DF2": -0.96, "optB88-vdW": -0.91, "RPBE": -0.7}}, {"step": "2/9 Co(s) + Al* → 1/9 Co2Al9(s)", "times": "9", "reaction_energy_eV": {"rev-vdW-DF2": 0.15, "r²SCAN+rVV10": 0.2, "optB88-vdW": 0.17, "RPBE": -0.04}}]}]}, "competing_reactions": {"fastest_steps_of_each_reactant_and_ligand": {"Co(CO)4*": [{"step": "Co(CO)4* → Co(CO)3* + CO*, with no saddle by assumption", "values": "as above"}, {"step": "Co(CO)4* → Co(CO)3* + CO*", "note": "Its lowest proposed path had no saddle. Any further barrier is the height of a pose on that path over the lowest one.", "rev-vdW-DF2": [-0.88, 0.1, 11.3, 11.5, 11.6], "r²SCAN+rVV10": [-0.96, 0.08, 11.5, 11.7, 11.8], "optB88-vdW": [-0.86, 0.06, 11.7, 11.9, 12.0], "RPBE": [-0.92, 0.09, 11.4, 11.6, 11.7], "log10_prefactor": 12.4}, {"step": "Co(CO)4* → Co(CO)4(g)", "rev-vdW-DF2": [3.9, 3.9, -22.2, -15.1, -10.2], "r²SCAN+rVV10": [4.07, 4.07, -24.0, -16.6, -11.4], "optB88-vdW": [3.78, 3.78, -20.9, -14.0, -9.2], "RPBE": [2.41, 2.41, -6.3, -2.0, 1.0], "log10_prefactor": 19.2}], "AlH3(N(CH3)3)*": [{"step": "AlH3(N(CH3)3)* → AlH2(N(CH3)3)* + H*", "rev-vdW-DF2": [-0.15, 0.04, 13.0, 13.1, 13.1], "r²SCAN+rVV10": [-0.28, 0.05, 12.9, 13.0, 13.0], "optB88-vdW": [-0.03, 0.05, 12.9, 12.9, 13.0], "RPBE": [-0.1, 0.04, 13.0, 13.1, 13.1], "bonds_at_the_saddle": "Al–H 2.31 Å", "log10_prefactor": 13.4}, {"step": "AlH3(N(CH3)3)* → AlH3* + N(CH3)3*", "values": "as above"}, {"step": "AlH3(N(CH3)3)* → AlH3(N(CH3)3)(g)", "rev-vdW-DF2": [3.44, 3.44, -18.8, -12.6, -8.3], "r²SCAN+rVV10": [3.92, 3.92, -24.0, -16.8, -11.9], "optB88-vdW": [3.29, 3.29, -17.3, -11.3, -7.2], "RPBE": [2.48, 2.48, -8.6, -4.1, -1.1], "log10_prefactor": 17.6}], "CO*": [{"step": "CO* → CO(g)", "values": "as above"}, {"step": "CO* → C* + O*", "rev-vdW-DF2": [0.25, 1.95, -8.1, -4.6, -2.2], "r²SCAN+rVV10": [0.12, 2.02, -9.0, -5.3, -2.8], "optB88-vdW": [0.19, 1.94, -8.1, -4.6, -2.2], "RPBE": [0.82, 2.34, -12.3, -8.1, -5.1], "bonds_at_the_saddle": "C–O 1.75 Å", "log10_prefactor": 12.5}], "N(CH3)3*": [{"step": "N(CH3)3* → N(CH3)3(g)", "values": "as above"}, {"step": "N(CH3)3* → CH3N(CH2)CH3* + H*", "rev-vdW-DF2": [-0.44, 0.56, 7.8, 8.6, 9.2], "r²SCAN+rVV10": [-0.64, 0.46, 8.9, 9.5, 10.0], "optB88-vdW": [-0.25, 0.69, 6.5, 7.5, 8.2], "RPBE": [-0.1, 0.8, 5.2, 6.5, 7.4], "bonds_at_the_saddle": "C–H 1.44 Å", "log10_prefactor": 13.5}]}, "the_precursor_alone": {"about": "One dose and purge of the precursor on the clean face at 400 °C, in rev-vdW-DF2's simulation.", "gases_given_off_less_taken_up_per_nm2": {"CO(g)": 620000, "Co(CO)4(g)": -160000, "Co2(CO)8(g)": -81}, "left_on_each_nm2": {"CO*": 2.1, "Co*": 0.31, "C*": 0.08, "O*": 0.08}, "one_of_its_routes": "Co(CO)4(g) → Co(s) + 4 CO(g)", "steps": [{"step": "Co(CO)4(g) → Co(CO)4*", "rev-vdW-DF2": [-3.9, 0.0, 2.8, 3.7, 3.7], "r²SCAN+rVV10": [-4.07, 0.0, 3.7, 3.7, 3.7], "optB88-vdW": [-3.78, 0.0, 3.1, 3.7, 3.7], "RPBE": [-2.41, 0.0, 3.8, 3.7, 3.7]}, {"step": "Co(CO)4* → Co(CO)3* + CO*, with no saddle by assumption", "values": "as above"}, {"step": "Co(CO)3* → Co(CO)2* + CO*", "values": "as above"}, {"step": "Co(CO)2* → Co(CO)* + CO*", "values": "as above"}, {"step": "Co(CO)* → Co* + CO*", "values": "as above"}, {"step": "CO* → CO(g)", "times": "4", "values": "as above"}, {"step": "Co* → Co(s)", "values": "as above"}]}, "by_thermodynamics": {"about": "Each reactant's most favourable overall reaction by itself or with the film, whatever its rate, among the calculated solids and this network's gases, by rev-vdW-DF2's free energy at 300 °C.", "Co2(CO)8": {"reaction": "8/3 CoAl(s) + Co(CO)4(g) → 4/3 Al2O3(s) + 11/3 Co(s) + 4 C(s)", "electronic energy, and free energy at 200, 300 and 400 °C with each gas at 1 bar, in eV": {"rev-vdW-DF2": [-13.16, -11.29, -10.92, -10.54], "r²SCAN+rVV10": [-14.86, -12.98, -12.61, -12.24], "optB88-vdW": [-13.79, -11.92, -11.55, -11.17], "RPBE": [-9.56, -7.69, -7.32, -6.94]}, "agreement": "The functionals agree on the sign at 300 °C, where they differ by up to 5.29 eV, or 50% of its mean size."}, "AlH3(N(CH3)3)": {"reaction": "AlH3(N(CH3)3)(g) → AlN(s) + 3 CH4(g)", "electronic energy, and free energy at 200, 300 and 400 °C with each gas at 1 bar, in eV": {"rev-vdW-DF2": [-4.87, -5.97, -6.21, -6.44], "r²SCAN+rVV10": [-5.29, -6.39, -6.63, -6.86], "optB88-vdW": [-4.94, -6.04, -6.27, -6.5], "RPBE": [-4.98, -6.09, -6.32, -6.55]}, "agreement": "The functionals agree on the sign at 300 °C, where they differ by up to 0.42 eV, or 7% of its mean size."}}, "decomposition_in_the_gas": {"method": "Single points in Gaussian bases in our DFT code, on PBE0-D3(BJ) structures, for the single steps that a search with the learned potential OrbMol-v2 found likeliest. Saddles have transition-state theory's rates, and bonds that break without one a ceiling, from rejoining at every collision. The rates are for 10 Pa of the vapour in 100 Pa of N2, and are forward ones alone, so less is lost where the products rejoin. Surfaces, chains and routes of several steps aren't counted, and can be far faster. Against 5 measured rates of silanes' and aluminium alkyls' eliminations at high pressure, the rates were off by a mean factor of 18.1 in ωB97M-V, 19.8 in PBE0-D3(BJ) and 86.0 in r²SCAN-D4. As free-energy barriers, in ωB97M-V, 8 differences between them of over 0.2 eV (0.68 on average) were 29% off, and 100% had the right sign. So ωB97M-V missed our pass mark (tenfold, with differences under 50% off and 85% right in sign). No transition metal's rate was checked, nor the slowing at low pressure. These rates aren't in the simulation.", "Co2(CO)8": {"fastest_at_400_°C": "Co(CO)4 → Co(CO)3 + CO", "doubts": ["Some of these results are doubtful; see the notes after them."], "log10 of a ceiling on the calculated channels' forward rate per second at 200, 300 and 400 °C": {"ωB97M-V": [3.9, 5.0, 5.7], "PBE0-D3(BJ)": [2.6, 4.2, 5.1], "r²SCAN-D4": [4.0, 2.8, 4.0], "ωB97M(2)": [-4.2, -0.1, 2.8], "CCSD(T)": [4.8, 3.4, 4.5]}, "note": "The rate also counts the bridged molecule's own channels, which fade as it splits, so it can fall with temperature.", "notes_on_the_results": {"doubts": ["ωB97M-V's energy of Co(CO)4 → Co(CO)3 + CO is 36 kJ/mol below CCSD(T)'s 147 (both electronic), so the main value is unsure.", "The energy of Co(CO)4 → Co(CO)3 + CO by ωB97M(2) lies 40 kJ/mol outside the other functionals' 111 to 160 (all electronic). Either side may be wrong."]}}, "AlH3(N(CH3)3)": {"fastest_at_400_°C": "AlH3(N(CH3)3) → AlH3 + N(CH3)3", "log10 of a ceiling on the calculated channels' forward rate per second at 200, 300 and 400 °C": {"ωB97M-V": [2.3, 4.2, 5.3], "PBE0-D3(BJ)": [2.3, 4.2, 5.3], "r²SCAN-D4": [2.0, 4.1, 5.2], "ωB97M(2)": [2.2, 4.2, 5.3], "CCSD(T)": [2.1, 4.1, 5.3]}}}}, "simulated_growth": {"about": "Simulated every 25 °C. Growth is the metal's atoms a nm² in the last cycle, and counts from 0.15. It's unlimited, as in chemical vapour deposition, if it's over 30 or if a dose of the precursor by itself still deposits over a quarter as much after 200 to 1,900 s of it, on the shared steps, which lack any traps or routes that this cycle's add. That deposit may then still be changing, by tenfold or more. What one reactant deposits otherwise is named at about that share, and etching is a net loss of the metal. Such rates assume an endless supply of gas. Self-limited growth needn't be saturated, since the cycle may clear the residues that stop a reactant by itself. A window is where growth is self-limited, the metal's share of the deposit is within 9 at.% of the film's, the precursor doesn't go on depositing with its residues, and no foreign solid is named. One is named only if it's favoured at the end of every dose (in unlimited growth, of the precursor's), among the elements and the incomplete set of compounds, nearly all binary, that were calculated. The face also has to hold over one atom a nm² of each of its foreign elements, even if only in whole ligands, so a solid may be favoured within a window too. Of several, the one that gains most for each of its atoms is named, though another may be more stable. All four functionals put every checked deposition from a halide, a carbonyl or RuO4 too far uphill, by about half of its enthalpy's mean size, so a lack of growth, or etching, may be false even where they agree.", "doubt": "Any metal from the precursor by itself grows at this compound face's rates, though it would soon cover the face, so such growth may be false. The precursor's carbon has no sink in the model's main runs, so any that stays shuts the face, and limits the growth by assumption. A lack of deposition by the precursor alone, or a window's upper end, is therefore no sign that it's stable. In the other limit, if its carbon can also become graphite with no barrier, which may be too easy, the precursor alone first goes on depositing at 75 °C in rev-vdW-DF2. Only bare C atoms and chains become graphite, so any other fragments can jam the face, and delay that by over 100 K.", "rev-vdW-DF2": {"outcomes": {"50 to 100 °C": "unlimited growth, off the film's composition, with solid Al2O3 favoured; the co-reactant by itself, from the clean face, goes on depositing its own metal", "125 to 650 °C": "unlimited growth, off the film's composition, with solid C favoured; the co-reactant by itself, from the clean face, goes on depositing its own metal"}, "°C": [100, 150, 200, 250, 300, 350, 400], "Co in a cycle": [6.6, 290, 5900, 63000, 170000, 160000, 160000], "Al in a cycle": [1100000, 8800000, 83000, 350000, 2000000, 9800000, 11000000], "Co from the precursor alone, with no sink for its carbon": [6.6, 290, 5900, 63000, 170000, 160000, 160000], "Co from the precursor alone, if its residues can form solids, and its carbon graphite, with no barrier": [6.6, 290, 5900, 63000, 170000, 160000, 160000], "atoms from AlH3(N(CH3)3) alone, in one dose after a long exposure of the clean face": [1100000, 8800000, 83000, 350000, 2000000, 9800000, 11000000], "C left in broken ligands by its first dose": [0, 0, 0, 0, 0, 0, 0.08]}, "r²SCAN+rVV10": {"°C": [100, 150, 200, 250, 300, 350, 400], "Co in a cycle": [160000], "Al in a cycle": [46000, 770000, 4300000, 2900000, 17000, 81000, 410000], "Co from the precursor alone, with no sink for its carbon": [160000], "Co from the precursor alone, if its residues can form solids, and its carbon graphite, with no barrier": [160000], "atoms from AlH3(N(CH3)3) alone, in one dose after a long exposure of the clean face": [46000, 770000, 4300000, 2900000, 17000, 81000, 410000], "C left in broken ligands by its first dose": [0, 0, 0, 0, 0, 0, 0]}, "optB88-vdW": {"outcomes": {"50 to 100 °C": "unlimited growth, off the film's composition, with solid Al2O3 favoured; the co-reactant by itself, from the clean face, goes on depositing its own metal", "125 to 650 °C": "unlimited growth, off the film's composition, with solid C favoured; the co-reactant by itself, from the clean face, goes on depositing its own metal"}, "°C": [100, 150, 200, 250, 300, 350, 400], "Co in a cycle": [16, 680, 13000, 170000, 160000, 160000], "Al in a cycle": [1400000, 11000000, 220000, 1100000, 5800000, 11000000, 11000000], "Co from the precursor alone, with no sink for its carbon": [16, 680, 13000, 170000, 160000, 160000], "Co from the precursor alone, if its residues can form solids, and its carbon graphite, with no barrier": [16, 680, 13000, 170000, 160000, 160000], "atoms from AlH3(N(CH3)3) alone, in one dose after a long exposure of the clean face": [1400000, 11000000, 220000, 1100000, 5800000, 11000000, 11000000], "C left in broken ligands by its first dose": [0, 0, 0, 0, 0, 0.0071, 0.052]}, "RPBE": {"outcomes": {"50 °C": "unlimited growth, off the film's composition; the co-reactant by itself, from the clean face, goes on depositing its own metal", "75 to 200 °C": "unlimited growth, off the film's composition, with solid C favoured", "225 to 650 °C": "unlimited growth, off the film's composition, with solid C favoured; the co-reactant by itself, from the clean face, goes on depositing its own metal"}, "°C": [100, 150, 200, 250, 300, 350, 400], "Co in a cycle": [1600, 22000, 140000, 180000, 170000, 160000, 160000], "Al in a cycle": [74, 1900, 31000, 310000, 2100000, 10000000, 11000000], "Co from the precursor alone, with no sink for its carbon": [1600, 22000, 140000, 180000, 170000, 160000, 160000], "Co from the precursor alone, if its residues can form solids, and its carbon graphite, with no barrier": [1600, 22000, 140000, 180000, 170000, 160000, 160000], "atoms from AlH3(N(CH3)3) alone, in one dose after a long exposure of the clean face": [73, 1900, 31000, 310000, 2100000, 10000000, 11000000], "C left in broken ligands by its first dose": [0, 0, 0, 0, 0, 0, 0]}, "rev-vdW-DF2, if every adsorbate crowds every other": {"50 °C": "the cycles deposit an excess of the co-reactant's metal, off the film's composition; the co-reactant by itself, from the clean face, goes on depositing its own metal", "75 to 125 °C": "unlimited growth, off the film's composition; the co-reactant by itself, from the clean face, goes on depositing its own metal", "150 to 650 °C": "unlimited growth, off the film's composition, with solid C favoured; the co-reactant by itself, from the clean face, goes on depositing its own metal"}}, "one_simulated_cycle": {"about": "Cycle 28 of rev-vdW-DF2's simulation at 50 °C, on each nm². Only the largest amounts are given.", "doses": [{"dose": "Co2(CO)8", "gases_given_off_less_taken_up": {"CO(g)": 0.69, "H2(g)": 0.12, "Co2(CO)8(g)": -0.09, "N(CH3)3(g)": 0.012}, "left_after_its_purge": {"Al*": 14, "H*": 8.8, "CO*": 8.5, "Al(N(CH3)3)*": 2.3, "AlH*": 1.3, "AlH2*": 0.56}, "change_in_solids": {"Al(s)": -0.42, "Co2Al9(s)": 0.043}}, {"dose": "AlH3(N(CH3)3)", "gases_given_off_less_taken_up": {"H2(g)": 58000, "AlH3(N(CH3)3)(g)": -39000, "N(CH3)3(g)": 39000, "CO(g)": 0.035}, "left_after_its_purge": {"Al*": 14, "H*": 8.8, "CO*": 8.8, "Al(N(CH3)3)*": 2.3, "AlH*": 1.1, "AlH2*": 0.67}, "change_in_solids": {"Al(s)": 39000, "Co2Al9(s)": 0.047}}]}, "simulated_window_up_to_400_°C": {"rev-vdW-DF2": "none", "r²SCAN+rVV10": "none", "optB88-vdW": "none", "RPBE": "none", "agreement": "No functional has one.", "rev-vdW-DF2, if every adsorbate crowds every other": "none"}}